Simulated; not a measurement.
{"fragment": "NH2", "formula": "H2N", "covered_by": "NH*, 6 in the cell, or 5.8 a nm²", "face": "Ir(111)", "about": "Part of a network of reactions for the thermal atomic layer deposition of Ir on itself. The slab was cut from the crystal at rev-vdW-DF2's lattice (a = 3.859 Å), and is 11.1 Å thick, with its lowest 67% of atoms held. In rev-vdW-DF2's tests of this slab with Cl, CO and an adatom, a finer k-mesh than the energies' moved an energy of adsorption by up to 0.02 eV (1.0%), a wider cell (where the site was the same) by 0.05 eV (2.3%), and more held layers by 0.06 eV (2.9%), where the percentages are of those energies' mean size.", "method": "Plane-wave PAW DFT in our DFT code. rev-vdW-DF2 made the structures and vibrations, from starts that learned potentials proposed, and r²SCAN+rVV10, optB88-vdW and RPBE are single points on those structures. optB88-vdW is close kin to rev-vdW-DF2, so their agreement shows little. RPBE has no dispersion, so it binds large fragments too weakly, to the slab and to each other. A star marks what is adsorbed. Energies are electronic, with no zero-point energy unless they say so. PET-MAD ran with D3 dispersion. The slab is Ir96, with its lowest 64 atoms held, in a cell of 1.03 nm² by 27.5 Å, with a dipole correction. Its k-mesh is 2×2 shifted for structures and 3×3 shifted for energies, which are extrapolated from a Gaussian smearing of 0.2 eV. Each energy had a search for lower electronic states. rev-vdW-DF2's also tested for a magnet, and the other methods have spin only where it found one. In a bond or a structure the slab's atoms are marked (s) and the layer's (l), and z is from the slab's highest atom under the layer alone. Atoms count as bonded within 1.22 times the sum of their covalent radii plus 0.1 Å, and hollows of different stacking aren't told apart. Wavenumbers are with the slab held still, so by the reduced mass the stretch of a bond to one of its atoms is too low, by up to about half where that atom is much the lighter. The layer is held still too, so the stretch of a heavy atom's bond to one of its light atoms can be several times too low. The layer's copies are spectators, and whatever the equation names is added to them. Every structure has that same count, which stay whole on the slab but are arranged anew, and its energy is taken against the layer alone, as its own search arranged it, which needn't be the lowest way. What is added can squeeze the spectators into the rest of a small cell, which can cost more than on a wide face at this coverage. Only a metal atom that is added, bare or in a complex, may bond to spectators, and not if one of its ligands is their like. Any other bond to one counts as another species, and so as another step. Whether such a layer would form, or last at a process's temperature, isn't tested here.", "the_layer_alone_in_rev-vdW-DF2": {"copies_by_their_bonds": {"N to 3 Ir": 6}}, "known_errors": ["Against 9 binding energies of H, O and small molecules on Ru, Rh and Ir, derived from measurements, the mean absolute error was 0.33 eV (29% of the mean size) in rev-vdW-DF2, 0.49 (43%) in r²SCAN+rVV10, 0.33 (29%) in optB88-vdW and 0.29 (25%) in RPBE. In rev-vdW-DF2, all of them were too strong. RPBE's error is mostly that of NH₃ and two alkanes, which it binds too weakly or not at all. In rev-vdW-DF2, 7 differences between them of over 0.2 eV (0.61 on average) were 25% off, and 100% had the right sign. So rev-vdW-DF2 missed our pass mark (0.2 eV and 25%, with differences under 50% off and 85% right in sign). Trends between faces are barely tested. No measured case had a halogen, a precursor or a large ligand, or was on Mo or a compound.", "That check is of clean faces. Among spectators only two values were checked, water's binding among O on Ru and CO's barrier to burning among O on Rh (with 0.44 of a layer, against the measured 0.5), and the mean absolute error was 0.18 eV (20% of the mean size) in rev-vdW-DF2, 0.33 (37%) in r²SCAN+rVV10, 0.18 (21%) in optB88-vdW and 0.27 (30%) in RPBE. These are too few for a pass.", "A lower arrangement may exist. A fragment that is no step's reactant has seldom had such a start.", "Of 161 random states and tops on covered faces, a search twice as long from another seed found one lower by over 0.1 eV for 29 (18%), by 1.12 eV at most, and only a higher one for 25. It found one for 1 of the 2 that had none.", "In 14 random cases with no spin in the narrower cells, VASP's r²SCAN+rVV10 gave the saddles' heights over their two ends within 0.008 eV of this program's on average (1.0% of their mean size), and 0.04 eV at worst."], "search": "The learned potential PET-MAD relaxed 56 starts, and then 32 changes to the lowest. Some were set aside, as a spectator broke up (4 starts). Another learned potential relaxed the lowest again. DFT relaxed 3 of the proposed structures.", "reaction": "NH3(g) → NH2* + 0.5 H2(g)", "its_energy_eV": {"covered": {"rev-vdW-DF2": 0.17, "r²SCAN+rVV10": 0.07, "optB88-vdW": 0.21, "RPBE": 0.76, "range": "0.69 eV, 228% of their mean size (0.14 eV without RPBE)", "signs": "agree"}, "clean": {"rev-vdW-DF2": -0.5, "r²SCAN+rVV10": -0.61, "optB88-vdW": -0.47, "RPBE": 0.08}}, "rise_from_the_clean_face_eV": {"rev-vdW-DF2": 0.67, "r²SCAN+rVV10": 0.67, "optB88-vdW": 0.68, "RPBE": 0.68, "range": "0.01 eV, 1% of their mean size (0.01 eV without RPBE)", "signs": "agree"}, "in_rev-vdW-DF2": {"bonded": "N to 2 Ir", "bonded_on_the_clean_face": "N to 2 Ir", "bonds_to_the_slab_Å": {"N1–Ir(s)": [2.1, 2.12]}, "own_bonds_Å": {"N1–H2": 1.02, "N1–H3": 1.02}, "bader_charge_e": -0.26, "bader_charges_e": {"N1": -0.97, "H2": 0.36, "H3": 0.35}, "work_function_eV": {"the_layer_alone": 3.56, "with_it": 3.15}, "wavenumbers_cm-1": "243 327 484 702 756 778 1455 3318 3430", "to_the_nearest_spectators_Å": ["H2–N(l) 2.78", "H3–N(l) 2.93", "N1–N(l) 3.06"], "structure_Å": "N1 0.00 0.00 1.56; H2 -0.06 0.84 2.14; H3 -0.01 -0.85 2.14; Ir(s) 1.46 0.09 0.03; Ir(s) -1.17 -0.05 -0.18; N(l) -1.17 3.20 1.16; N(l) 1.43 -3.20 1.13; N(l) 2.94 -0.73 1.15"}, "run_times": ["a search for a fragment's layers with the learned potential PET-MAD (136 atoms): 1,955 s on 16 vCPUs (AMD EPYC).", "anneals by molecular dynamics, and relaxations with a learned potential, and not DFT (108 atoms): 122 s on one shared H100.", "relaxations with a learned potential, and not DFT, 2 runs (108 to 111 atoms): 1 s each on one shared H100.", "rev-vdW-DF2 relaxation of a slab in our DFT code, 8 runs (108 to 111 atoms): 86 to 472 s each on 16 vCPUs (AMD EPYC, Intel Xeon).", "rev-vdW-DF2 single point on a slab in our DFT code, with a search for lower electronic states, 3 runs (108 to 111 atoms): 45 to 573 s each on 16 vCPUs (AMD EPYC).", "a search for a fragment's poses with the learned potential PET-MAD (99 atoms): 102 s on 16 vCPUs (AMD EPYC).", "a search for a fragment's poses among spectators with the learned potential PET-MAD (111 atoms): 363 s on 16 vCPUs (Intel Xeon).", "r²SCAN+rVV10 single point on a slab in our DFT code, with a search for lower electronic states, 2 runs (108 to 111 atoms): 196 to 440 s each on 16 vCPUs (AMD EPYC).", "optB88-vdW single point on a slab in our DFT code, with a search for lower electronic states, 2 runs (108 to 111 atoms): 63 to 172 s each on 16 vCPUs (AMD EPYC, Intel Xeon).", "RPBE single point on a slab in our DFT code, with a search for lower electronic states, 2 runs (108 to 111 atoms): 55 to 77 s each on 16 vCPUs (AMD EPYC).", "rev-vdW-DF2 force constants of an adsorbate by finite differences in our DFT code (111 atoms): 495 s on 16 vCPUs (Intel Xeon)."]}